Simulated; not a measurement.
{"formula": "CaPb2Sn3Te6", "space_group": "C2/m", "property": "electric field gradients and quadrupole couplings", "method": {"name": "r²SCAN+rVV10", "program": "dft", "known_error": "In our tests on 74 crystals, 83 quadrupole couplings of various elements lay typically 10% from the measured ones, and within 25% four times in five, though small ones can be far off."}, "notes": ["The gradients are for atoms at rest. Vzz is the tensor's principal value of largest size. A coupling is the size of eQVzz/h, for the isotope's tabulated quadrupole moment Q (Stone, IAEA, INDC(NDS)-0833, 2021). A site's number counts its element's sites in the structure's order.", "Spin–orbit coupling is left out, which can move the gradients at and beside Pb, Sn and Te. In our tests it moved some heavy elements' by next to nothing, and Bi's in Bi₂Se₃ by over half.", "We haven't compared a gradient at Pb with measurement, so the known error doesn't cover it.", "The remaining notes are on the crystal's structure and ground state.", "The ground state's two gaps alone don't show whether spin–orbit coupling has inverted the bands.", "Without spin–orbit coupling, the gap in r²SCAN+rVV10 of a compound of Pb, Bi or Po can be far wider than the real one, as it is in PbTe and Bi₂Te₃.", "With spin–orbit coupling a gap in r²SCAN+rVV10 is usually too narrow, unless the bands are inverted, so it needn't be nearer the real one than the gap without."], "caution": "Some of these results are doubtful; see the notes after them.", "structure": {"cell": {"a": 19.739, "b": 4.519, "c": 9.067, "beta": 103.37}, "sites": [["Ca", "2a", 0, 0, 0], ["Pb", "4i", 0.3337, 0, 0.6676], ["Sn", "2c", 0, 0, 0.5], ["Sn", "4i", 0.3337, 0, 0.1666], ["Te", "4i", 0.1652, 0, 0.5875], ["Te", "4i", 0.1659, 0, 0.077], ["Te", "4i", 0.4976, 0, 0.2478]], "relaxed_in": "r²SCAN+rVV10", "starting_structure": "a calculated one from the Alexandria database"}, "values": {"sites": {"Ca": {"Vzz_1e21_V_per_m2": -0.23, "asymmetry": 0.17, "Vzz_axis": "at 31° to its shortest bond (to Te)", "isotope": "43Ca", "quadrupole_coupling_size_MHz": 0.228, "highest_NQR_line_MHz": 0.049}, "Pb": {"Vzz_1e21_V_per_m2": 1.9, "asymmetry": 0.9}, "Sn1": {"Vzz_1e21_V_per_m2": -3.65, "asymmetry": 0.41}, "Sn2": {"Vzz_1e21_V_per_m2": 2.01, "asymmetry": 0.1}, "Te1": {"Vzz_1e21_V_per_m2": 0.66, "asymmetry": 0.49}, "Te2": {"Vzz_1e21_V_per_m2": -12.7, "asymmetry": 0.01}, "Te3": {"Vzz_1e21_V_per_m2": 11.7, "asymmetry": 0.18}}}, "ground_state": {"method": "r²SCAN+rVV10", "program": "dft", "energy_above_hull_meV_per_atom": 22, "magnetic_order": "none"}, "notes_on_the_results": {"notes": ["Where the asymmetry is near 1, Vzz's sign and axis say little."]}, "run_times": {"this_property": ["r²SCAN+rVV10 single point with electric field gradients (12 atoms, 108 k-points): 9 s on 16 vCPUs (AMD EPYC)."]}}